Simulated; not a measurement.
{"formula": "YTa3O9", "space_group": "P2_1/m", "property": "relaxed structure and formation energy", "method": {"name": "r²SCAN", "program": "dft", "known_error": "On oxides and halides in our tests, it missed measured formation enthalpies by 0.07 eV per atom and volumes by 1% on average. Its competing phases and elements may have used any of our builds. Put on one zero, their energies agreed within 0.13 meV per atom in nine of ten, but about one magnetic run in fifty ended in another state."}, "notes": ["A learned potential took the relaxation's first steps, and DFT finished it. No distortion of lower symmetry was looked for, except any that an order of spins or orbitals brings, so the crystal may be unstable against one.", "The values with spin–orbit coupling rest on a further run, with no atom moved. All the others leave it out.", "The hull is built from a list of measured and predicted phases of these elements, in the same method. Most of those were relaxed by a learned potential and then loosely by DFT, which in a few left the potential's cell as it was.", "In our tests the cohesive energies of 22 transition metals missed by 0.4 eV per atom on average, and a compound carries its elements' errors in proportion.", "A label such as Ta1 counts that element's sites, in the structure's order.", "The formation energy is relative to hcp Y (ferromagnetic in r²SCAN, unlike the real metal; the moments lower that metal by about 40 meV per Y atom), bcc Ta and O₂ molecules.", "The relaxed crystal is itself among the listed phases, one from the Materials Project.", "In a wide-gap oxide of Ti, V, Nb, Ta, Mo or W, the gap in r²SCAN is typically 0 to 15% below the measured edge of absorption, by our tests."], "values": {"formation_energy_eV_per_atom": -3.311, "energy_above_hull_meV_per_atom": 1, "cohesive_energy_eV_per_atom": 7.43, "band_gap_eV": 3.91, "gap_is_direct": false, "least_direct_gap_eV": 4.05, "density_g_per_cm3": 8.01, "volume_Å3_per_atom": 12.38, "magnetic_order": "none", "formation_energy_with_spin_orbit_eV_per_atom": -3.308, "band_gap_with_spin_orbit_eV": 3.86, "least_direct_gap_with_spin_orbit_eV": 3.99, "dimensions_of_bonding": 3, "is_polar": false, "nearest_neighbours_Å": {"Ta–O": 1.84, "Y–O": 2.32}, "neighbours": {"Y": "8 O at 2.32 to 2.49 Å [1 more O at 3.33 Å]", "Ta1 and Ta2": "6 O at 1.84 to 2.20 Å [TaO₆ octahedron, uneven bonds, angles 78 to 104°]", "O1 and O6": "2 Ta at 1.84 to 1.98 Å (145 to 147° apart)", "O2, O3 and O4": "2 Ta at 1.95 to 2.02 Å (129 to 147° apart) and 1 Y at 2.32 to 2.44 Å", "O5": "2 Ta at 2.02 and 2.20 Å and 2 Y at 2.35 and 2.49 Å"}, "shortest_distances_of_other_pairs_Å": {"Ta–Ta": 3.28, "Y–Ta": 3.42, "Y–Y": 3.89}, "lowest_mixture_of_other_formulas": [{"formula": "YTa7O19", "space_group": "P-6c2", "share_of_atoms": 0.692, "formation_energy_eV_per_atom": -3.201, "structure_is_from": "the Materials Project"}, {"formula": "YTaO4", "space_group": "P2/c", "share_of_atoms": 0.308, "formation_energy_eV_per_atom": -3.563, "structure_is_from": "the Materials Project"}], "energy_above_that_mixture_meV_per_atom": 1}, "structure": {"cell": {"a": 5.261, "b": 7.449, "c": 8.221, "beta": 92.45}, "sites": [["Y", "2e", 0.034, 0.25, 0.4351], ["Ta", "2a", 0, 0, 0], ["Ta", "4f", 0.4724, 0.0076, 0.6978], ["O", "2e", 0.0994, 0.25, 0.979], ["O", "2e", 0.3357, 0.25, 0.6546], ["O", "2e", 0.4232, 0.25, 0.3126], ["O", "4f", 0.148, 0.5641, 0.7844], ["O", "4f", 0.2589, 0.5428, 0.467], ["O", "4f", 0.3254, 0.556, 0.1196]], "relaxed_in": "r²SCAN", "before_relaxation": {"source": "a calculated one from the Materials Project", "space_group": "P2_1/m", "cell": {"a": 5.266, "b": 7.455, "c": 8.226, "beta": 92.41}, "sites": [["Y", "2e", 0.0336, 0.25, 0.4352], ["Ta", "2a", 0, 0, 0], ["Ta", "4f", 0.4724, 0.0076, 0.6979], ["O", "2e", 0.1, 0.25, 0.9784], ["O", "2e", 0.3347, 0.25, 0.6544], ["O", "2e", 0.4234, 0.25, 0.3128], ["O", "4f", 0.1472, 0.5645, 0.7841], ["O", "4f", 0.2586, 0.543, 0.4668], ["O", "4f", 0.3259, 0.5561, 0.1189]]}}, "notes_on_the_results": {"notes": ["Through its 8 O, Y shares edges with 2 Y and 6 Ta, and corners with 4 Ta. Through its 6 O, Ta1 shares corners with 2 Y and 6 Ta (Ta–O–Ta 129 to 147°). Through its 6 O, Ta2 shares edges with 3 Y and 1 Ta, and corners with 1 Y and 4 Ta (Ta–O–Ta 129 to 147°).", "Learned potentials relaxed some other structures of this formula and put them higher, and DFT didn't calculate them, so one may still be lower. The nearest are in space groups Pnma and P1, and are estimated to lie about 10 and 65 meV per atom higher.", "No moments survive from a start with parallel spins.", "The band gap is indirect, from Γ to the zone-boundary point k = (0, 0, 0.5). The least direct gap lies at Γ. Here k is in the reciprocal axes of the conventional cell."]}, "run_times": {"relaxation_and_ground_state": ["The learned potential PET-MAD, first guess at the structure, which DFT may not use (26 atoms): 20 s on 4 vCPUs (AMD EPYC).", "r²SCAN single point, 3 runs (26 atoms): from 12 s (24 k-points) to 41 s (126 k-points) on 4 vCPUs (Intel Xeon 6975P-C), summing to 76 s.", "r²SCAN relaxation (26 atoms, 36 k-points, 6 steps): 12 s on 16 vCPUs (Intel Xeon).", "r²SCAN single point with band energies (26 atoms, 36 k-points, bands at 100 k-points): 3 s on one H100 GPU.", "r²SCAN single point with band energies (26 atoms, 36 k-points, bands at 74 k-points): 22 s on 4 vCPUs (AMD EPYC 9R45).", "r²SCAN+SOC single point with band energies (26 atoms, 24 k-points, bands at 12 k-points): 14 s on 16 vCPUs (AMD EPYC).", "Together these used 15 vCPU-minutes and 3 s of an H100."]}}